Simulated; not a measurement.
{"formula": "YCrO4", "space_group": "I4_1/amd", "property": "the elastic constants, and the bulk, shear and Young's moduli, in a hybrid", "method": {"name": "small strains in a hybrid, starting from the crystal as relaxed in B3LYP", "program": "dft", "run_in": "B3LYP", "as_run": ["The DFT code strained the relaxed crystal in B3LYP. Its stresses aren't corrected for its coarse k-mesh, since we make no such correction for a magnetic insulator."], "in_general": "The crystal is strained slightly along each independent direction, in the hybrid that relaxed it and its own magnetic order. Each cell's atoms are relaxed on a coarse k-mesh, and r²SCAN's change of stress on a fine one corrects for that, except in a magnetic or correlated insulator, or where a strain nearly closes r²SCAN's gap. The moduli are Hill's means at 0 K. The DFT code relaxes the crystal and each strained cell's atoms, and gives the stresses. Our own scripts combine them and fit the constants."}, "notes": ["The DFT code strained the relaxed crystal in B3LYP. Its stresses aren't corrected for its coarse k-mesh, since we make no such correction for a magnetic insulator."], "values": {"bulk_modulus_in_GPa": 128, "shear_modulus_in_GPa": 50, "Young's_modulus_in_GPa": 134}, "structure": {"origin_choice": 2, "cell": {"a": 7.167, "c": 6.276}, "sites": [["Y", "4a", 0, 0.75, 0.125], ["Cr", "4b", 0, 0.25, 0.375], ["O", "16h", 0, 0.0686, 0.2024]], "relaxed_in": "B3LYP", "starting_structure": "a measured one from the Crystallography Open Database"}, "notes_on_the_results": {"notes": ["Elastic constants in GPa (atoms relaxed under strains of about 1%, x along a and y in the plane of a and b, averaged over magnetic domains): C₁₁ = 209, C₁₂ = 56.9, C₁₃ = 85.9, C₃₃ = 311, C₄₄ = 51.6, C₆₆ = 19.0.", "A polycrystal, by Hill's mean: bulk modulus 128 GPa, shear modulus 50.4 GPa, Young's modulus 134 GPa, Poisson's ratio 0.33."]}, "run_times": {"this_calculation": ["B3LYP relaxation in a fixed cell for the elastic constants, 9 runs (24 atoms, 30 k-points, spin-polarised): from 19 min (3 steps) to 94 min (10 steps) on 16 vCPUs, summing to 8.8 h."]}}